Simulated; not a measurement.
{"subject": "Si₃Ge with P on 2.08% of the Si sites (7.5×10²⁰ cm⁻³)", "series": ["Dopants on 2.08% of the Si sites of Si₃Ge (7.5×10²⁰ cm⁻³)", "P on Si in Si₃Ge"], "host": {"name": "Si₃Ge", "space_group": "P-4m2", "conventional_vectors_ang": {"a": [0.0, -3.886, 0.0], "b": [3.886, 0.0, 0.0], "c": [0.0, 0.0, 5.493]}, "about": "Its lattice was relaxed beforehand in our DFT code, with r²SCAN. It's an ordered model of an alloy whose real crystals are usually disordered.", "conduction_edge_at": "M", "valence_edge_at": "Γ"}, "cell": {"about": "One neutral dopant in a periodic cell with the undoped lattice, so the dopants form an ordered array, all of them substitutional, with no pairs, clusters or compensating defects. It doesn't show whether so much can be dissolved, or how much of it would be active in a real sample. In particular, one neutral dopant can't form a negative DX centre by taking another's electron.", "formula": "Ge16Si47P", "nearest_dopants_apart_ang": 11.0, "vectors_ang": [[0.0, 0.0, -10.985], [7.771, 7.771, 5.493], [7.771, -7.771, -5.493]]}, "structure": {"method": "r²SCAN in VASP 6.6.1 (our patched build), on a k-mesh of 3×3×3, through Γ, with our own optimiser. PBEsol first relaxed 12 starts with no symmetry in a cell of 64 atoms: the dopant on each of the 2 distinct sites, and on the best one or two, with its neighbours moved out or in, with a bond broken in either of two ways, and shaken. r²SCAN then relaxed the lowest few there, each with the symmetry that it nearly had, and the best once more with no symmetry and a bond stretched. A form with less symmetry is taken only if it's lower by about 0.03 eV. In r²SCAN, a dopant whose valence differs from the replaced atom's began with a moment, and unless one is given lost it, or was lower without it. A hybrid's own relaxation, which wasn't run, might trap a carrier that this leaves free.", "site": "Si 1c, beside 4 Si", "point_group": "-42m", "keeps_the_site's_symmetry": true, "dopant's_move_ang": 0.0, "bonds_ang": ["Si 2.351", "Si 2.351", "Si 2.351", "Si 2.351"], "the_replaced_atom's_bonds_ang": ["Si 2.362", "Si 2.362", "Si 2.362", "Si 2.362"], "atoms_near_the_dopant_ang": ["P 0.000 0.000 0.000", "Si -1.936 0.000 -1.335", "Si 0.000 -1.936 1.335", "Si 1.936 0.000 -1.335", "Si 0.000 1.936 1.335", "Ge -1.925 -1.953 -2.734", "Ge 1.925 -1.953 -2.734", "Ge -1.925 1.953 -2.734", "Ge 1.925 1.953 -2.734", "Ge -1.953 -1.925 2.734", "Ge 1.953 -1.925 2.734", "Ge -1.953 1.925 2.734", "Ge 1.953 1.925 2.734", "Si 3.881 0.000 0.015", "Si 0.000 3.881 -0.015", "Si 0.000 -3.881 -0.015", "Si -3.881 0.000 0.015"], "other_forms": [{"energy_over_it_eV": 0.02, "site": "Si 2g, beside 2 Si and 2 Ge", "point_group": "mm2", "keeps_the_site's_symmetry": true, "dopant's_move_ang": 0.01, "bonds_ang": ["Si 2.344", "Si 2.344", "Ge 2.417", "Ge 2.417"]}], "notes": ["Another site or form lies close, and the other methods might prefer it."]}, "lattice_strain": {"method": "r²SCAN in VASP 6.6.1 (our patched build): the doped cell's stress, less the undoped cell's and corrected for the plane waves' cutoff and the forces left on its atoms, over the host's stiffness. This is the strain that would free the cell, to first order, averaged over the dopant's orientations. It includes the free carriers' own effect. The bands below are at the undoped lattice, and the gap's further change is the undoped host's under this strain, in r²SCAN.", "known_error": "Against measured lattices, for 17 dopants in Si, Ge, diamond, GaAs, GaSb and two oxides, the median error in the strain over the dopants' density was 0.25 Å³, or 9%, with every sign right, which passed our check. In those oxides, Nb's in SrTiO₃ was 1% too large, and Sn's in In₂O₃ 37% too small. It has no layered host. ", "mean_linear_strain_percent": -0.136, "by_axis_percent": {"across c": -0.152, "along c": -0.105}, "linear_strain_over_the_dopants'_density_ang3": -1.8, "gap's_further_change_eV": -0.011}, "bands": {"method": "Each method is a self-consistent run in VASP 6.6.1 (our patched build) on the structure above, with a Gaussian smearing of 0.08 eV and no spin–orbit coupling. Our own script unfolds its orbitals by projecting them on the host's Bloch states. A doped cell's band edge is where most of the weight of the host's edge state has gone, so the dopant's own states may lie in the gap beyond it. Where the dopant splits degenerate states, an edge or valley is the mean of those that fold onto one k-point of the cell. Changes are from the same cell with no dopant, and an edge's own shift is against the mean potential at the cores of the host's atoms beyond the dopant's neighbours. A share on an atom is that of the weight within all the atoms' spheres. Carriers count as free where over half of their orbital (or 35%, if that gives a whole number of them) lies on the host's few states nearest the edge, or nearly all on its nearest dozen, and the edge itself holds some. Two filled orbitals that share one such state evenly count as one. The plane waves reach 330 eV, with the PAW files Ge_GW, P_GW and Si_GW. The undoped host's Fermi surface for that many carriers comes from fine k-meshes of its primitive cell, in the same method, at 0 K, and gives the rigid bands' values. The unfolded band's shift and slope at 2 pairs of k-points then give the values with the dopant, and those with the same carriers in a uniform background in its place. Those points lie away from the array's Bragg planes, on HSE06's surface for the nearest of 0.5, 1, 2 or 3 carriers in the cell. An ordered array also slows an orbital just by mixing in the host's states that it folds nearby, as a random alloy wouldn't. So the slope is divided by that which the same mixture of up to 14 of the nearest would have in the rigid bands. The Fermi level and the edges keep the array's repulsion between those states, except among nearly level ones, whose mean is taken. The optical mass is ne²/ε₀ωp², with ωp unscreened, so a measured plasma edge lies lower by about √ε∞. It has no enhancement by phonons. None of these functionals has the carriers' dynamical screening, which narrows a real doped crystal's gap, and only the hybrid has part of their exchange. The array folds host states near the conduction edge onto each other, and the dopant's self-consistent potential mixes them. The scattering potential is the root-mean-square matrix element between those that first become nearly level, about 0.21 eV from the edge and 0.57 Å⁻¹ apart, times the cell's volume. Where a second band is nearly level at the same wavevector, the mean includes the element with it too, which may be zero by symmetry. In the Born approximation the rate of scattering between them goes as its square. It isn't a mobility, and says nothing of scattering between other states. It's left out where the dopant mixes them strongly with further levels.", "known_error": "The masses missed our check against measured plasma energies: for 10 pairs of host and dopant, HSE06's median error was 32%, and the meta-GGAs' 19 to 34%. In HSE06, Mo in In₂O₃ got no mass, and counts as a miss. P in Ge was within 1%, Sn in In₂O₃ about 10% too light, C in GaAs 45% too heavy, and Nb in SrTiO₃ 65% too light. Two labs' masses for Al in ZnO themselves differ by a factor of 1.8. The rise of the absorption edge, or of the Fermi level over the valence edge, missed our check: for 10 donors in oxides and GaN, HSE06's was always above the measured one, by a median of 0.24 eV, or 82%, and the meta-GGAs' by 0.23 to 0.29 eV. It had the right order in 39 of the 41 pairs of one lab's samples that differ by over 0.05 eV. The gap's narrowing by carriers missed our check: for Si in β-Ga₂O₃ and Zn in GaAs, HSE06 gave only about 12% of that inferred from measurements, and the meta-GGAs about 5%. In our tests on F in ZnO and Al in Si, a cutoff of 620 eV with finer grids moved the meta-GGAs' change of gap, Fermi level and mass by at most 1%. For Al in 54 atoms of Si, a finer k-mesh moved HSE06's by 3%, 1% and under 1%. The array's shape matters. For 147 dopants in two shapes of cell, scaled to one concentration, r²SCAN's change of gap differed by a median of 0.012 eV (28% of it), and for one in ten by over 0.04 eV, or more than its own size. Between two shapes of cell, for 120 donors and acceptors in r²SCAN, the dopant's effect on the Fermi level differed by a median of 0.006 eV (2% of its depth), and for one in ten by over 0.04 eV (9%). Its effect on the mass differed by under 4% of the mass for nine in ten. ", "HSE06, a screened hybrid": {"k_mesh": "2×2×2, shifted off Γ", "spin": "It was run without spin.", "outcome": "Each dopant gives 1 free electron to the host's conduction band, or 7.5×10²⁰ cm⁻³.", "undoped_gap_eV": 0.908, "gap_change_eV": 0.0, "conduction_edge": {"shift_eV": -0.054, "weight_kept_percent": 100, "on_the_dopant_percent": 1.1}, "valence_edge": {"shift_eV": -0.054, "weight_kept_percent": 99, "on_the_dopant_percent": 1.3}, "next_valleys": [{"band": "conduction", "at": "0.33 of the way from Γ to Z", "from_the_edge_when_undoped_eV": 0.179, "change_eV": -0.03}], "free_electrons": {"with_the_dopant": {"fermi_level_above_the_conduction_edge_eV": 0.367, "fermi_level_above_the_valence_edge_eV": 1.275, "optical_mass_in_electron_masses": 0.437, "unscreened_plasma_energy_eV": 1.54}, "undoped_in_a_uniform_background": {"gap_change_eV": -0.038, "fermi_level_above_the_conduction_edge_eV": 0.409, "optical_mass_in_electron_masses": 0.426, "unscreened_plasma_energy_eV": 1.56}, "undoped_with_rigid_bands": {"fermi_level_above_the_conduction_edge_eV": 0.404, "optical_mass_in_electron_masses": 0.431, "optical_mass_by_axis": {"across c": 0.441, "along c": 0.413}, "unscreened_plasma_energy_eV": 1.55, "states_at_the_fermi_level_per_eV_cm3": 4.1e+21}}, "band_at_the_fermi_surface": {"slope_over_the_undoped_band's": 0.99, "at_each_pair_of_k_points": [0.98, 0.99], "with_only_the_seven_nearest_put_down_to_the_array": 0.98, "with_the_array's_own_slowing": 0.97, "weight_kept_percent": 96, "on_the_dopant_percent": 4.3, "mostly_in_its_shell": "s", "on_the_replaced_atom_when_undoped_percent": 1.5}, "scattering_potential_for_electrons_eV_ang3": 21.0}, "r²SCAN, a meta-GGA": {"k_mesh": "6×6×6, shifted off Γ", "spin": "It was run without spin.", "outcome": "Each dopant gives 1 free electron to the host's conduction band, or 7.5×10²⁰ cm⁻³.", "undoped_gap_eV": 0.553, "gap_change_eV": 0.029, "conduction_edge": {"shift_eV": -0.026, "weight_kept_percent": 100, "on_the_dopant_percent": 1.1}, "valence_edge": {"shift_eV": -0.056, "weight_kept_percent": 99, "on_the_dopant_percent": 1.4}, "next_valleys": [{"band": "conduction", "at": "0.33 of the way from Γ to Z", "from_the_edge_when_undoped_eV": 0.189, "change_eV": -0.032}], "free_electrons": {"with_the_dopant": {"fermi_level_above_the_conduction_edge_eV": 0.361, "fermi_level_above_the_valence_edge_eV": 0.943, "optical_mass_in_electron_masses": 0.454, "unscreened_plasma_energy_eV": 1.51}, "undoped_in_a_uniform_background": {"gap_change_eV": -0.001, "fermi_level_above_the_conduction_edge_eV": 0.397, "optical_mass_in_electron_masses": 0.442, "unscreened_plasma_energy_eV": 1.53}, "undoped_with_rigid_bands": {"fermi_level_above_the_conduction_edge_eV": 0.403, "optical_mass_in_electron_masses": 0.442, "optical_mass_by_axis": {"across c": 0.451, "along c": 0.425}, "unscreened_plasma_energy_eV": 1.53, "states_at_the_fermi_level_per_eV_cm3": 4.2e+21}, "rigid_bands'_change_with_spin_orbit_coupling": {"fermi_level's_depth_eV": 0.0, "optical_mass_percent": 0}}, "band_at_the_fermi_surface": {"slope_over_the_undoped_band's": 0.97, "at_each_pair_of_k_points": [0.97, 0.98], "with_only_the_seven_nearest_put_down_to_the_array": 0.97, "with_the_array's_own_slowing": 0.96, "weight_kept_percent": 96, "on_the_dopant_percent": 4.6, "mostly_in_its_shell": "s", "on_the_replaced_atom_when_undoped_percent": 1.6}, "scattering_potential_for_electrons_eV_ang3": 18.0}, "TASK, a meta-GGA made for band gaps": {"k_mesh": "6×6×6, shifted off Γ", "spin": "It was run without spin.", "outcome": "Each dopant gives 1 free electron to the host's conduction band, or 7.5×10²⁰ cm⁻³.", "undoped_gap_eV": 0.757, "gap_change_eV": 0.012, "conduction_edge": {"shift_eV": -0.049, "weight_kept_percent": 100, "on_the_dopant_percent": 1.2}, "valence_edge": {"shift_eV": -0.062, "weight_kept_percent": 99, "on_the_dopant_percent": 1.4}, "next_valleys": [{"band": "conduction", "at": "0.33 of the way from Γ to Z", "from_the_edge_when_undoped_eV": 0.254, "change_eV": -0.024}], "free_electrons": {"with_the_dopant": {"fermi_level_above_the_conduction_edge_eV": 0.424, "fermi_level_above_the_valence_edge_eV": 1.193, "optical_mass_in_electron_masses": 0.443, "unscreened_plasma_energy_eV": 1.53}, "undoped_in_a_uniform_background": {"gap_change_eV": -0.025, "fermi_level_above_the_conduction_edge_eV": 0.466, "optical_mass_in_electron_masses": 0.43, "unscreened_plasma_energy_eV": 1.55}, "undoped_with_rigid_bands": {"fermi_level_above_the_conduction_edge_eV": 0.456, "optical_mass_in_electron_masses": 0.431, "optical_mass_by_axis": {"across c": 0.447, "along c": 0.403}, "unscreened_plasma_energy_eV": 1.55, "states_at_the_fermi_level_per_eV_cm3": 4e+21}}, "band_at_the_fermi_surface": {"slope_over_the_undoped_band's": 0.98, "at_each_pair_of_k_points": [0.97, 0.98], "with_only_the_seven_nearest_put_down_to_the_array": 0.97, "with_the_array's_own_slowing": 0.96, "weight_kept_percent": 96, "on_the_dopant_percent": 4.9, "mostly_in_its_shell": "p", "on_the_replaced_atom_when_undoped_percent": 1.6}, "scattering_potential_for_electrons_eV_ang3": 25.0}, "LAK, a meta-GGA made for gaps and bonding": {"k_mesh": "6×6×6, shifted off Γ", "spin": "It was run without spin.", "outcome": "Each dopant gives 1 free electron to the host's conduction band, or 7.5×10²⁰ cm⁻³.", "undoped_gap_eV": 0.929, "gap_change_eV": 0.03, "conduction_edge": {"shift_eV": -0.027, "weight_kept_percent": 99, "on_the_dopant_percent": 1.2}, "valence_edge": {"shift_eV": -0.056, "weight_kept_percent": 99, "on_the_dopant_percent": 1.3}, "next_valleys": [{"band": "conduction", "at": "0.33 of the way from Γ to Z", "from_the_edge_when_undoped_eV": 0.156, "change_eV": -0.039}], "free_electrons": {"with_the_dopant": {"fermi_level_above_the_conduction_edge_eV": 0.315, "fermi_level_above_the_valence_edge_eV": 1.273, "optical_mass_in_electron_masses": 0.468, "unscreened_plasma_energy_eV": 1.49}, "undoped_in_a_uniform_background": {"gap_change_eV": 0.003, "fermi_level_above_the_conduction_edge_eV": 0.359, "optical_mass_in_electron_masses": 0.454, "unscreened_plasma_energy_eV": 1.51}, "undoped_with_rigid_bands": {"fermi_level_above_the_conduction_edge_eV": 0.365, "optical_mass_in_electron_masses": 0.454, "optical_mass_by_axis": {"across c": 0.462, "along c": 0.437}, "unscreened_plasma_energy_eV": 1.51, "states_at_the_fermi_level_per_eV_cm3": 4.4e+21}}, "band_at_the_fermi_surface": {"slope_over_the_undoped_band's": 0.97, "at_each_pair_of_k_points": [0.96, 0.98], "with_only_the_seven_nearest_put_down_to_the_array": 0.97, "with_the_array's_own_slowing": 0.95, "weight_kept_percent": 95, "on_the_dopant_percent": 5.2, "mostly_in_its_shell": "p", "on_the_replaced_atom_when_undoped_percent": 1.6}, "scattering_potential_for_electrons_eV_ang3": 18.0}, "agreement": "The methods agree on the number of free carriers. At the undoped lattice the gap changes by no more than 0.01 eV in HSE06, and widens in r²SCAN, TASK and LAK. Against the rigid bands', the optical mass changes by no more than 8% in HSE06, r²SCAN, TASK and LAK."}, "run_times": ["PBEsol relaxation of a doped cell in VASP, 12 runs (64 atoms): 214 to 489 s each on 8 vCPUs (AMD EPYC, Intel Xeon).", "r²SCAN relaxation of a doped cell in VASP (64 atoms): 371 s on 16 vCPUs (Intel Xeon).", "r²SCAN relaxation of a doped cell in VASP, 2 runs (64 atoms): 568 to 993 s each on 32 vCPUs (AMD EPYC, Intel Xeon).", "r²SCAN bands of the doped cell in VASP (64 atoms): 792 s on 32 vCPUs (Intel Xeon).", "r²SCAN stress of the doped cell in VASP (64 atoms): 741 s on 32 vCPUs (AMD EPYC).", "r²SCAN stress of the undoped cell in VASP (64 atoms): 1,461 s on 32 vCPUs (AMD EPYC).", "r²SCAN bands of the undoped cell in VASP (64 atoms): 530 s on 32 vCPUs (Intel Xeon).", "r²SCAN bands of the undoped cell with carriers in a uniform background in VASP (64 atoms): 568 s on 32 vCPUs (AMD EPYC).", "TASK bands of the doped cell in VASP (64 atoms): 587 s on 32 vCPUs (AMD EPYC).", "TASK bands of the undoped cell in VASP (64 atoms): 717 s on 32 vCPUs (Intel Xeon).", "TASK bands of the undoped cell with carriers in a uniform background in VASP (64 atoms): 790 s on 32 vCPUs (Intel Xeon).", "LAK bands of the doped cell in VASP (64 atoms): 936 s on 32 vCPUs (AMD EPYC).", "LAK bands of the undoped cell in VASP (64 atoms): 839 s on 32 vCPUs (Intel Xeon).", "LAK bands of the undoped cell with carriers in a uniform background in VASP (64 atoms): 668 s on 32 vCPUs (Intel Xeon).", "HSE06 bands of the doped cell in VASP (64 atoms): 1,552 s on 32 vCPUs (AMD EPYC).", "HSE06 bands of the undoped cell in VASP (64 atoms): 1,950 s on 32 vCPUs (AMD EPYC).", "HSE06 bands of the undoped cell with carriers in a uniform background in VASP (64 atoms): 1,661 s on 32 vCPUs (Intel Xeon)."]}